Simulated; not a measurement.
{"formula": "La4YN5", "space_group": "I4", "property": "spin–orbit splittings at the band edges", "method": {"name": "r²SCAN with spin–orbit coupling", "program": "dft", "known_error": "In our tests on 11 semiconductors with no atom heavier than tellurium, r²SCAN's split-off energies were typically 5% under the measured ones (in Carrier and Wei, arXiv:cond-mat/0403409), while its gaps are usually too narrow, and its spin splittings have had only one test against measurement (Sakano et al., arXiv:1205.3005)."}, "notes": ["The bands, and so the gap, were made self-consistent with spin–orbit coupling, with no atom moved.", "Coordinates of k are in the reciprocal axes of the conventional cell."], "caution": "Some of these results are doubtful; see the notes after them.", "structure": {"cell": {"a": 8.135, "c": 5.432}, "sites": [["La", "8c", 0.1026, 0.2982, 0], ["Y", "2a", 0, 0, 0.4945], ["N", "2a", 0, 0, 0.0728], ["N", "8c", 0.0954, 0.2893, 0.5419]], "relaxed_in": "r²SCAN", "starting_structure": "a calculated one from the Alexandria database"}, "values": {"r²SCAN_gap_without_the_coupling_eV": 0.55, "r²SCAN_gap_with_the_coupling_eV": 0.46, "valence_top_at": "zone-boundary point k = (1, 0, 0)", "conduction_bottom_at": "zone-boundary point k = (1, 0, 0)", "valence_split_off_energy_eV": 0.3, "valence_spin_splitting_meV": 0, "valence_spin_splitting_coefficient_α_eV_Å": 0.15, "conduction_spin_splitting_meV": 0, "conduction_spin_splitting_coefficient_α_eV_Å": "under 0.05"}, "ground_state": {"method": "r²SCAN", "program": "dft", "energy_above_hull_meV_per_atom": 31, "magnetic_order": "none"}, "notes_on_the_results": {"notes": ["r²SCAN's gap with the coupling, 0.46 eV, is well under HSE06's with spin–orbit coupling, 0.93, which can make the spin splittings many times too large.", "Without the coupling, the valence edge at the zone-boundary point k = (1, 0, 0) has three levels within 32 meV. With it, the second pair of levels there lies 20 meV lower than the first, and the third 314 meV lower. That fits one threefold level which the crystal field has split, with a split-off energy of 303 meV, though the levels' orbitals weren't examined.", "Without the coupling, the conduction edge isn't a threefold level that lies clear of the other bands, so it gets no split-off energy.", "Spins at the valence edge: the band's two branches lie within 1 meV of each other. Near the zone-boundary point k = (1, 0, 0) they part by 2αk, with a linear coefficient α of 0.15 eV Å across [0 0 1] and next to nothing along it. The spins mix Rashba's pattern with a radial one. Their component along any one axis makes up at most 50% of their squared length, with each direction of k weighted by its splitting squared. Rashba's pattern makes up 84% of the spins' squared length, with the same weights.", "Spins at the conduction edge: the band's two branches lie within 1 meV of each other. Near the zone-boundary point k = (1, 0, 0) they have no splitting that is linear in k, or one with a coefficient under 0.05 eV Å.", "The remaining notes are on the crystal's structure and ground state.", "At its size, the gap in r²SCAN is typically 20 to 40% too narrow, by our tests, and can be under half the real one."]}, "run_times": {"this_property": ["r²SCAN+SOC single point with band energies (10 atoms, 96 k-points, with a search for the band edges over many further k-points): 30 s on 16 vCPUs (AMD EPYC)."]}}